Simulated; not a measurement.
{"formula": "AgRhSe2", "space_group": "P6_3/mmc", "property": "orbital make-up of the electronic states", "method": {"name": "r²SCAN, with Löwdin's projections of the states", "program": "our DFT code", "known_error": "In our tests on 61 crystals, our DFT code and VASP agreed within 0.05 eV on a centre and 1 point on a share nine times in ten, but another choice of orbitals often changes a share by 10 to 60% of itself, and typically moves a centre by 0.1 eV, or by 0.3 for an early metal's d and 0.7 for a metal's p."}, "notes": ["Our DFT code projects the states on free atoms' orbitals, made orthogonal by Löwdin's method, and our own script averages over energy, so counts and shares are approximate.", "A shell's centre is the mean energy of the middle 80% of its filled states, over all its element's atoms, and its marks are the means around their 10% and 90% points. Its count includes its share of the bonds, so a formally empty shell has one too.", "Energies are from the valence-band top, and states are counted down to −12 eV, or −17 for Se 4p. A shell may have gaps between its marks, so its centre is a mean and needn't be a level. Weight in a distant band can pull a mark far out, and the centre too.", "The shares of the highest filled and the lowest empty state are means over any states that are degenerate with them. Those within 0.3 eV can differ, since a flatter band nearby can outweigh that state.", "The rest of the states lies in shells that aren't named, such as most elements' outer s, or in no orbital, as between the atoms. Most metals' empty p shells aren't projected on, so their neighbours' counts and shares take in part of that weight.", "These states are calculated without spin–orbit coupling, which would split Se 4p.", "The remaining notes are on the crystal's structure and ground state.", "r²SCAN puts Cu's and Ag's filled d levels too high, so such a compound's gap is typically 0.6 to 1.1 eV too narrow, and can close."], "values": {"filled_shells": {"Ag 4d": {"electrons_per_atom": 9.8, "centre_eV": -3.94, "lower_mark_eV": -5.0, "upper_mark_eV": -3.1}, "Rh 4d": {"electrons_per_atom": 8.0, "centre_eV": -2.45, "lower_mark_eV": -4.9, "upper_mark_eV": -0.8}, "Se 4p": {"electrons_per_atom": 4.4, "centre_eV": -3.41, "lower_mark_eV": -5.7, "upper_mark_eV": -0.7}}, "shares_within_0.3_eV_of_the_valence_band_top_percent": {"Se 4p": 70, "Rh 4d": 25, "Ag 4d": 2, "the rest": 2}, "shares_within_0.3_eV_of_the_conduction_band_bottom_percent": {"Rh 4d": 44, "Se 4p": 19, "Ag 4d": 2, "the rest": 35}, "shares_of_the_highest_filled_state_percent": {"Se 4p": 77, "Rh 4d": 17, "Ag 4d": 4, "the rest": 2}, "shares_of_the_lowest_empty_state_percent": {"Rh 4d": 47, "Se 4p": 12, "Ag 4d": 2, "the rest": 38}}, "structure": {"cell": {"a": 3.704, "c": 15.034}, "sites": [["Ag", "2c", "1/3", "2/3", 0.25], ["Rh", "2a", 0, 0, 0], ["Se", "4f", "1/3", "2/3", 0.0842]], "relaxed_in": "r²SCAN", "starting_structure": "a calculated one from the Alexandria database"}, "ground_state": {"method": "r²SCAN", "program": "our DFT code", "energy_above_hull_meV_per_atom": 32, "magnetic_order": "none"}, "run_times": {"this_property": ["Our DFT code, r²SCAN single point with density of states (8 atoms, 243 k-points, 1,156-point k-mesh for the density of states): 9 s on 16 vCPUs (AMD EPYC)."]}}